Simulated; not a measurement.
{"formula": "Rb2Tl3OsO6", "space_group": "C2/m", "property": "band gap", "method": {"name": "HSE06, without phonons or spin–orbit coupling", "program": "dft", "known_error": "In our one test on a magnet of a 4d or 5d metal HSE06's gap was about 2 eV wider than the measured one, and in 44 magnetic insulators of 3d metals it missed by 0.7 eV on average."}, "notes": ["The least direct gap is taken within one spin.", "Spin–orbit coupling, which is left out, may narrow or close this gap.", "In our tests on 202 insulators with thallium, it took 0.15 eV off the gap in the median, and up to 1.0.", "HSE06's band edges were sought on its k-mesh, at points where the ground state's bands lie at or near their edges, and where its own levels pointed to a narrower gap. So a place that symmetry doesn't fix is usually taken from those bands, and is only rough.", "HSE06 with spin–orbit coupling isn't set up here for magnets.", "An atomic sphere holds only a third to three quarters of a 4d or 5d ion's spin.", "Coordinates of k are in the reciprocal axes of the conventional cell.", "The remaining notes are on the crystal's structure and ground state.", "Without a U, r²SCAN can turn an insulating oxide or halide with moments into a metal.", "The magnetic orders were compared without spin–orbit coupling, which is strong on Os, and can change which is lowest.", "r²SCAN can give a metal moments that are too large, or that the real one lacks, and can choose the wrong order."], "caution": "Some of these results are doubtful; see the notes after them.", "structure": {"cell": {"a": 6.542, "b": 11.911, "c": 6.08, "beta": 108.55}, "sites": [["Rb", "4g", 0, 0.1738, 0], ["Tl", "2c", 0, 0, 0.5], ["Tl", "4h", 0, 0.3517, 0.5], ["Os", "2b", 0, 0.5, 0], ["O", "4i", 0.3331, 0, 0.2211], ["O", "8j", 0.1792, 0.3893, 0.1821]], "relaxed_in": "r²SCAN", "starting_structure": "a calculated one from the Alexandria database"}, "values": {"band_gap_eV": 0.28, "gap_type": "indirect", "valence_top_at": "zone-boundary point k = (0, 1, 0)", "conduction_bottom_at": "zone-boundary point k = (0.5, 0.5, 0)", "least_direct_gap_eV": 0.34, "least_direct_gap_at": "near k = (0.3, 1, 0.02)", "band_gap_with_spin_orbit_eV": null, "sizes_of_the_largest_moments_within_atomic_spheres_μB": {"Os": 0.42}}, "ground_state": {"method": "r²SCAN", "program": "dft", "energy_above_hull_meV_per_atom": 36, "band_gap_eV": 0.0, "band_gap_with_spin_orbit_eV": 0.0, "magnetic_order": "ferromagnetic"}, "notes_on_the_results": {"notes": ["Both edges belong to the majority spin.", "HSE06 can hold up moments and open a false gap in a compound of a 4d or 5d metal that is really a metal, as many ruthenates and molybdates are.", "The remaining notes are on the crystal's structure and ground state.", "The ground state's Fermi level lies about 0.5 eV above a gap of about 0.5 eV, with 1 electron between them for every 12 atoms."]}, "run_times": {"this_property": ["HSE06 single point with band energies, 7 runs (12 atoms, 80 k-points, spin-polarised): from 53 s (bands at 12 k-points) to 2.3 min (bands at 10 k-points) on 16 vCPUs, summing to 12 min.", "PBEsol+U single point, 5 runs (12 atoms, 12 k-points, spin-polarised): 8 to 16 s each on 4 vCPUs (Intel Xeon), summing to 51 s.", "PBEsol+U search for the lowest filling of the orbitals (12 atoms, 12 k-points, spin-polarised, light settings): 68 s on 4 vCPUs (Intel Xeon).", "Together these used 3.2 vCPU-hours."]}}